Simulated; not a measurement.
{"formula": "La2MgAlN", "space_group": "P4/mmm", "property": "optical response and colour of a metal", "method": {"name": "r²SCAN", "program": "dft", "known_error": "In our tests on 21 metals, its reflectance near 633 nm missed the measured one by 4 percentage points in the median, but by 19 to 28 in copper, TiN and AuAl₂, and in an earlier test by 38 in VN."}, "notes": ["The spectrum is that of independent particles, without local fields or spin–orbit coupling. The free electrons' damping isn't calculated, but taken as 0.1 eV. The transitions between bands are smeared by 0.1 eV, and their lifetimes, which would smooth peaks and dips, are left out.", "A reflectance is a flat surface's at normal incidence, and the colour is that of its mirror reflection in daylight. They and ε are means over polarisations. The film is free-standing and has that mean ε, and the sunlight is AM1.5G. The sphere is far smaller than the wavelength, and a value for a range is a mean over photon energy.", "r²SCAN misplaces the f levels of La, so the transitions from or to them are unreliable.", "The lowest plasmon is taken as the first energy at which ε₁ rises through zero with an ε₂ under 2, or under 5 if that zero is sharp. The strongest peak of energy loss can lie far higher. Over 8 eV ε₁ often grazes zero, so the plasmon can be many eV wide, and another zero could have counted. Its energy hasn't been tested against measurement."], "structure": {"cell": {"a": 5.149, "c": 4.388}, "sites": [["La", "2e", 0, 0.5, 0.5], ["Mg", "1a", 0, 0, 0], ["Al", "1c", 0.5, 0.5, 0], ["N", "1b", 0, 0, 0.5]], "relaxed_in": "r²SCAN", "starting_structure": "a calculated one from the Alexandria database"}, "values": {"unscreened_plasma_energy_of_free_electrons_eV": 2.32, "least_unscreened_plasma_energy_over_polarisations_eV": 2.17, "polarisation_of_plasmon_and_onset": "along c", "lowest_plasmon_eV": 10.17, "interband_onset_eV": null, "reflectance_percent": {"450 nm": 49, "550 nm": 51, "633 nm": 51, "650 nm": 50}, "permittivity_at_633_nm": {"ε1": 2.3, "ε2": 19}, "interband_ε2": {"0.5 eV": 42, "0.75 eV": 25, "1 eV": 26, "1.25 eV": 19, "1.5 eV": 18, "2 eV": 19, "3 eV": 9.5, "5 eV": 6.7}, "colour_CIELAB": {"L*": 76, "a*": 0, "b*": 1, "C*": 1}, "sunlight_absorbed_by_an_opaque_piece_percent": 49, "daylight_through_a_10_nm_film_percent": 28, "width_of_hyperbolic_range_eV": 0.0, "absorption_of_a_small_sphere_in_water_um2_per_um3": {"400 to 700 nm": 19, "700 to 1350 nm": 6.3}, "mean_interband_ε2_from_800_to_2500_nm": 25}, "ground_state": {"method": "r²SCAN", "program": "dft", "energy_above_hull_meV_per_atom": 92, "magnetic_order": "none"}, "notes_on_the_results": {"notes": ["The free electrons' plasma energy is 2.32 eV (2.2 across c and 2.6 along c). The plasmon is given for light polarised along c, where the crystal conducts best. That polarisation's ε₁ first rises through zero at 0.34 eV, but with an ε₂ of 64 that is too damped to count as a plasmon. The lowest zero that is sharp, or has little loss, is the plasmon at 10.17 eV.", "Up to 8 eV, the mean ε₂ of the transitions between bands has local peaks of 42 at 0.5 eV and 7.6 at 4.8 eV. For light polarised along c, the ε₂ of the transitions between bands is already over 1 at 0.3 eV, the lowest energy that is looked at, so no onset is given. A clear window, in which it stays under 1 just above the plasmon, is looked for only where the plasmon lies under 5 eV.", "At 633 nm, depending on the polarisation, it reflects 54% across c and 45% along c, a contrast of 9 points.", "Between 0.5 and 5 eV, a small sphere of it in water absorbs with its most prominent peak at 3.92 eV, where its cross-section for each volume is 58 μm² per μm³ and ε is −1.2 + 5.6i for the polarisation that absorbs most. The sphere's plasmon needs ε₁ near −3.5 and a small ε₂.", "From 4.76 eV to 5.39 eV, ε₁ is negative for one polarisation and positive for another, and that is the widest of several such stretches. But to count as hyperbolic it has to be larger in size than ε₂ in both, and no such range is 0.05 eV wide. Within that stretch it comes nearest at 4.92 eV, where ε is 1.2 + 5.7i across c and −2.7 + 9.6i along c."]}, "run_times": {"this_property": ["r²SCAN single point with independent-particle optics (5 atoms, 490 k-points, 245-point k-mesh for the optics, 79 bands, k·p interpolation between the k-points): 22 s on 4 vCPUs (AMD EPYC)."]}}